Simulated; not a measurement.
{"formula": "SrB2TeO6", "space_group": "R-3", "property": "electric field gradients and quadrupole couplings", "method": {"name": "r²SCAN", "program": "dft", "known_error": "In our tests on 74 crystals, 83 quadrupole couplings of various elements lay typically 10% from the measured ones, and within 25% four times in five, though small ones can be far off."}, "notes": ["The gradients are for atoms at rest. Vzz is the tensor's principal value of largest size. A coupling is the size of eQVzz/h, for the isotope's tabulated quadrupole moment Q (Stone, IAEA, INDC(NDS)-0833, 2021).", "Spin–orbit coupling is left out, which can move the gradients at and beside Te. In our tests it moved some heavy elements' by next to nothing, and Bi's in Bi₂Se₃ by over half.", "The remaining notes are on the crystal's structure and ground state.", "The gap in r²SCAN is typically 20 to 30% too narrow, by our tests.", "With spin–orbit coupling a gap in r²SCAN is usually too narrow, so it needn't be nearer the real one than the gap without."], "caution": "Some of these results are doubtful; see the notes after them.", "values": {"sites": {"Sr": {"Vzz_1e21_V_per_m2": -5.07, "asymmetry": 0.0, "isotope": "87Sr", "quadrupole_coupling_size_MHz": 37.4, "highest_NQR_line_MHz": 6.23}, "B": {"Vzz_1e21_V_per_m2": 2.62, "asymmetry": 0.0, "Vzz_axis": "along c", "isotope": "11B", "quadrupole_coupling_size_MHz": 2.57, "highest_NQR_line_MHz": 1.29}, "Te": {"Vzz_1e21_V_per_m2": 2.34, "asymmetry": 0.0}, "O": {"Vzz_1e21_V_per_m2": 7.11, "asymmetry": 1.0, "isotope": "17O", "quadrupole_coupling_size_MHz": 4.4, "highest_NQR_line_MHz": 1.16}}}, "structure": {"cell": {"a": 5.049, "c": 17.365}, "sites": [["Sr", "3a", 0, 0, 0], ["B", "6c", 0, 0, 0.2394], ["Te", "3b", 0, 0, 0.5], ["O", "18f", 0.0322, 0.2876, 0.2418]], "relaxed_in": "r²SCAN", "starting_structure": "a calculated one from the Open Quantum Materials Database"}, "ground_state": {"method": "r²SCAN", "program": "dft", "energy_above_hull_meV_per_atom": 135, "magnetic_order": "none"}, "notes_on_the_results": {"notes": ["By Löwdin's projections, B's p orbital along the axis of Vzz holds 0.53 electrons, and the two across it 0.64 each on average. These counts move charge from anions to cations, so they compare only between sites with like neighbours, and to about 0.03 electron. In our tests an imbalance of under 0.2 electron followed the gradient poorly.", "Where the asymmetry is near 1, Vzz's sign and axis say little."]}, "run_times": {"this_property": ["r²SCAN single point with electric field gradients (10 atoms, 320 k-points): 8 s on 4 vCPUs (AMD EPYC).", "r²SCAN single point (10 atoms, 320 k-points): 10 s on 4 vCPUs (AMD EPYC).", "Together these used 72 vCPU-seconds."]}}